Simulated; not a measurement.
{"formula": "BiInS2", "space_group": "P2_1/m", "property": "optical response and colour of a metal", "method": {"name": "r²SCAN+rVV10", "program": "dft", "known_error": "In our tests on 21 metals, its reflectance near 633 nm missed the measured one by 4 percentage points in the median, but by 19 to 28 in copper, TiN and AuAl₂, and in an earlier test by 38 in VN."}, "notes": ["The spectrum is that of independent particles, without local fields or spin–orbit coupling. The free electrons' damping isn't calculated, but taken as 0.1 eV. The transitions between bands are smeared by 0.1 eV, and their lifetimes, which would smooth peaks and dips, are left out.", "A reflectance is a flat surface's at normal incidence, and the colour is that of its mirror reflection in daylight. They and ε are means over polarisations. The film is free-standing and has that mean ε, and the sunlight is AM1.5G. The sphere is far smaller than the wavelength, and a value for a range is a mean over photon energy."], "caution": "Some of these results are doubtful; see the notes after them.", "structure": {"cell": {"a": 6.354, "b": 4.013, "c": 8.981, "beta": 112.83}, "sites": [["Bi", "2e", 0.19, 0.25, 0.019], ["In", "2e", 0.7525, 0.25, 0.482], ["S", "2e", 0.1729, 0.25, 0.6822], ["S", "2e", 0.3162, 0.25, 0.3408]], "relaxed_in": "r²SCAN+rVV10", "starting_structure": "a calculated one from the Alexandria database"}, "values": {"unscreened_plasma_energy_of_free_electrons_eV": null, "polarisation_of_plasmon_and_onset": "none, as they are those of the mean ε", "lowest_plasmon_eV": null, "interband_onset_eV": 0.9, "reflectance_percent": {"450 nm": 38, "550 nm": 37, "633 nm": 35, "650 nm": 34}, "permittivity_at_633_nm": {"ε1": 14, "ε2": 4.5}, "interband_ε2": {"0.5 eV": 0.03, "0.75 eV": 0.05, "1 eV": 2.5, "1.25 eV": 2.7, "1.5 eV": 2.5, "2 eV": 4.8, "3 eV": 9.8, "5 eV": 11}, "colour_CIELAB": {"L*": 67, "a*": -1, "b*": -2, "C*": 2}, "sunlight_absorbed_by_an_opaque_piece_percent": 66, "daylight_through_a_10_nm_film_percent": 43, "width_of_hyperbolic_range_eV": 0.0, "absorption_of_a_small_sphere_in_water_um2_per_um3": {"400 to 700 nm": 7.2, "700 to 1350 nm": 1.5}, "mean_interband_ε2_from_800_to_2500_nm": 1.6}, "ground_state": {"method": "r²SCAN+rVV10", "program": "dft", "energy_above_hull_meV_per_atom": 23, "magnetic_order": "none"}, "notes_on_the_results": {"notes": ["In this method it is a semimetal, whose few free carriers depend on how the Fermi level is smeared. Their plasma energy comes out about 0.2 eV (0.3 along b, 0.3 at 9° from c and 0.2 nearly perpendicular to the bc plane), which is too rough to count as a value, and the plasmon gets none either.", "Up to 8 eV, the mean ε₂ of the transitions between bands has a local peak of 11 at 3.3 eV. It first reaches 1 at 0.90 eV.", "At 633 nm, depending on the polarisation, the reflectance runs from 33 to 38%, a contrast of 5 points.", "The absorption of a small sphere of it in water has no strong, clear peak between 0.5 and 5 eV, but rises to 39 μm² per μm³ by 5 eV. The sphere's plasmon needs ε₁ near −3.5 and a small ε₂.", "From 4.37 eV to 6.72 eV, ε₁ is negative for one polarisation and positive for another, and that is the widest of several such stretches. But to count as hyperbolic it has to be larger in size than ε₂ in both, and no such range is 0.05 eV wide. Within that stretch it comes nearest at 6.04 eV, where ε is −3.0 + 4.6i at 6° from c and 2.9 + 7.0i nearly perpendicular to the bc plane.", "The remaining notes are on the crystal's structure and ground state.", "The ground state's bands, in r²SCAN+rVV10, touch or overlap only slightly, and that functional can close a real gap."]}, "run_times": {"this_property": ["r²SCAN+rVV10 single point with independent-particle optics (8 atoms, 144 k-points, 59 empty bands): 48 min on 4 vCPUs (AMD EPYC)."]}}